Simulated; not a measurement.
{"formula": "Hf3Zn2Al3", "space_group": "Cmcm", "property": "relaxed structure and formation energy", "method": {"name": "r²SCAN", "program": "dft", "known_error": "On alloys and other crystals with few anions or none in our tests, it missed measured formation enthalpies by 0.05 eV per atom and volumes by 1.5% on average. Its competing phases and elements may have used any of our builds. Put on one zero, their energies agreed within 0.13 meV per atom in nine of ten, but about one magnetic run in fifty ended in another state."}, "notes": ["A learned potential took the relaxation's first steps, and DFT finished it. No distortion of lower symmetry was looked for, except any that an order of spins or orbitals brings, so the crystal may be unstable against one.", "The values with spin–orbit coupling rest on a further run, with no atom moved. All the others leave it out.", "The hull is built from a list of measured and predicted phases of these elements, in the same method. Most of those were relaxed by a learned potential and then loosely by DFT, which in a few left the potential's cell as it was.", "In our tests the cohesive energies of 22 transition metals missed by 0.4 eV per atom on average, and a compound carries its elements' errors in proportion.", "The states at the Fermi level are averaged over about 0.1 eV.", "A label such as Hf1 counts that element's sites, in the structure's order.", "The formation energy is relative to hcp Hf, hcp Zn and fcc Al.", "Our list of phases has no other structure of this formula, so none was compared."], "structure": {"cell": {"a": 4.054, "b": 10.008, "c": 13.787}, "sites": [["Hf", "4c", 0, 0.1484, 0.25], ["Hf", "8f", 0, 0.4278, 0.115], ["Zn", "8f", 0, 0.285, 0.6089], ["Al", "4c", 0, 0.8689, 0.25], ["Al", "8f", 0, 0.119, 0.0388]], "relaxed_in": "r²SCAN", "before_relaxation": {"source": "a calculated one from the Alexandria database", "space_group": "Cmcm", "cell": {"a": 4.089, "b": 10.065, "c": 13.85}, "sites": [["Hf", "4c", 0, 0.1499, 0.25], ["Hf", "8f", 0, 0.4277, 0.1149], ["Zn", "8f", 0, 0.2846, 0.609], ["Al", "4c", 0, 0.871, 0.25], ["Al", "8f", 0, 0.1179, 0.0393]]}}, "values": {"formation_energy_eV_per_atom": -0.394, "energy_above_hull_meV_per_atom": 53, "cohesive_energy_eV_per_atom": 4.49, "band_gap_eV": 0.0, "states_at_fermi_level_per_eV_per_atom": 0.36, "unenhanced_sommerfeld_coefficient_mJ_per_K2_per_mol_of_atoms": 0.85, "density_g_per_cm3": 8.87, "volume_Å3_per_atom": 17.48, "magnetic_order": "none", "formation_energy_with_spin_orbit_eV_per_atom": -0.394, "band_gap_with_spin_orbit_eV": 0.0, "states_at_fermi_level_with_spin_orbit_per_eV_per_atom": 0.37, "dimensions_of_bonding": 3, "is_polar": false, "nearest_neighbours_Å": {"Zn–Al": 2.44, "Hf–Al": 2.8}, "neighbours": {"Hf1": "5 Al (1 at 2.80, 2 at 2.93 and 2 at 3.00 Å), 4 Zn at 2.89 Å and 6 Hf (2 at 3.36 and 4 at 3.53 Å)", "Hf2": "7 Al at 2.81 to 3.26 Å, 3 Zn (1 at 2.88 and 2 at 2.94 Å) and 5 Hf at 3.36 to 3.72 Å [1 more Zn at 3.40 Å]", "Zn": "4 Al (2 at 2.44, 1 at 2.48 and 1 at 2.63 Å) and 5 Hf (1 at 2.88, 2 at 2.89 and 2 at 2.94 Å)", "Al1": "2 Zn at 2.48 Å (103° apart) and 7 Hf (1 at 2.80, 4 at 2.81 and 2 at 3.00 Å)", "Al2": "3 Zn (2 at 2.44 and 1 at 2.63 Å), 1 Al at 2.61 Å and 6 Hf at 2.93 to 3.26 Å"}, "shortest_distances_of_other_pairs_Å": {"Zn–Zn": 3.69}, "lowest_mixture_of_other_formulas": [{"formula": "HfZnAl", "space_group": "Imma", "share_of_atoms": 0.675, "formation_energy_eV_per_atom": -0.435, "structure_is_from": "the Materials Project"}, {"formula": "Hf4Al3", "space_group": "P6/mmm", "share_of_atoms": 0.175, "formation_energy_eV_per_atom": -0.446, "structure_is_from": "the Materials Project"}, {"formula": "Hf2ZnAl3", "space_group": "R-3m", "share_of_atoms": 0.15, "formation_energy_eV_per_atom": -0.5, "structure_is_from": "the Materials Project"}], "energy_above_that_mixture_meV_per_atom": 53}, "notes_on_the_results": {"notes": ["No lower state came from starting with parallel spins."]}, "run_times": {"relaxation_and_ground_state": ["The learned potential PET-MAD, first guess at the structure, which DFT may not use (16 atoms): 11 s on 4 vCPUs (AMD EPYC).", "r²SCAN single point, 2 runs (16 atoms): 9 s (120 k-points, light settings) and 16 s (40 k-points, spin-polarised) on 4 vCPUs (AMD EPYC).", "r²SCAN single point, 3 runs (16 atoms): from 8 s (120 k-points, spin-polarised, light settings) to 14 s (300 k-points) on 16 vCPUs (AMD EPYC), summing to 31 s.", "r²SCAN relaxation, 2 runs (16 atoms): 13 s (180 k-points, 7 steps) and 18 s (300 k-points, 5 steps) on 16 vCPUs (AMD EPYC).", "r²SCAN single point with band energies (16 atoms, 160 k-points, bands at 169 k-points): 14 s on 16 vCPUs (AMD EPYC).", "r²SCAN single point with density of states (16 atoms, 96 k-points, 768-point k-mesh for the density of states): 18 s on 16 vCPUs (AMD EPYC).", "r²SCAN+SOC single point with density of states (16 atoms, 96 k-points, 768-point k-mesh for the density of states): 43 s on 16 vCPUs (AMD EPYC).", "Together these used 39 vCPU-minutes."]}}